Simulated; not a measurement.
{"material": "WIr on β-Ga₂O₃(100)", "family": "contacts to zinc oxide and gallium oxide", "design": {"semiconductor": "beta-Ga2O3", "face": "(100)", "contact": "WIr"}, "name": "WIr on β-Ga₂O₃(100)", "semiconductor": "beta-Ga2O3", "semiconductor_face": "(100)", "contact": "WIr", "contact_structure": "relaxed from COD 1523681", "contact_space_group": "Pmma", "spin": "none, so any magnetic order is left out", "terminating_element": null, "segregated_element": null, "method": "Periodic cells of alternating semiconductor and contact, each with two interfaces and its own orientation of the contact, which takes the strain. The learned potential PET-MAD chose each cell's endings and arrangement. The DFT code then relaxed all but the semiconductor's middle in r²SCAN (PAW, 480 eV). A barrier joins r²SCAN's Fermi level to the bulk's HSE06 band edges through the electrostatic potential in that middle. It and the interface energy are means of the cell's two interfaces. The interface energy is against the bulk semiconductor and the strained contact, whose strain energy is the learned potential's, at the chemical potentials given, which are in the middle of any range that is left free, and against the pure element for any added atoms. That with no reservoir has each cell at the potentials that favour it least, of those that the two crystals allow. A relaxation has settled once its forces are under 0.12 eV/Å and the next step promises under 0.03 eV, or once they are under 0.35 eV/Å and two steps have gained under 0.03 eV.", "check_against_measurements": {"summary": "This method failed its comparison with measurements on such contacts. Against published electron barriers of 28 contacts on ZnO and β-Ga₂O₃, it was 0.57 eV off (root mean square), and 0.28 eV too low on average. The difference between two contacts was 0.75 eV off, which is worse than the 0.25 eV of predicting none, as it makes barriers vary with the metal far more than measured ones do. Compounds and interface energies are unchecked. That comparison came before the search was made to favour stoichiometric faces, and a rerun of most of its cases was still worse than predicting none. The calculated gaps of ZnO and β-Ga₂O₃ are only 2.50 and 4.19 eV, against a measured 3.35 (as quoted in Allen's thesis, University of Canterbury, 2008) and 4.88 (as quoted by Mock et al., Physical Review B 96, 245205, 2017), so hole barriers are probably too low. So these values are this method's, and aren't known to be a real contact's.", "properties": {}}, "notes": ["with one cell, the barrier is that of the arrangement found, and another search could give a different one", "every interface is clean and at 0 K; the search lets the outer 3 to 4 Å of each crystal mix, which for a reactive metal can take up most or all of the contact, as that may be only 11 Å thick", "the search is short and can miss the lowest arrangement, and the barriers have no image lowering or band bending", "the k-mesh is shifted to leave out the zone's centre, so states at a band's very edge aren't sampled; a negative barrier means that the Fermi level lies in the band, and its size is rough", "in choosing the cells, any more or less O than a stoichiometric face has was priced at whichever end of the semiconductor's range of chemical potentials favours it least"], "caution": "Some of these results are doubtful; see the notes after them.", "electron_barrier_eV": 0.39, "hole_barrier_eV": 3.8, "hse06_band_gap_eV": 4.19, "interface_energy_J_per_m2": 2.08, "interface_energy_with_no_reservoir_J_per_m2": 2.39, "values_are": "means over the cells", "cells_without_a_result": 0, "barrier_standard_error_eV": 0.27, "barrier_standard_error_is": "from the 0.27 eV by which such a contact's cells usually scatter", "chemical_potentials_against_the_elements_eV": {"Ga": -2.61, "O": -1.74, "W": -0.3, "Ir": -0.3}, "cells": [{"contact_face": "(001)", "contact_strains_percent": [5.0, 2.3], "area_angstrom2": 52.9, "formula": "Ga54Ir24O82W23", "electron_barrier_eV": 0.39, "hole_barrier_eV": 3.8, "interface_energy_J_per_m2": 2.08, "rough_electron_barriers_at_the_semiconductors_upper_and_lower_faces_from_the_field_in_its_middle_eV": [0.34, 0.44], "k_mesh": [6, 4, 1], "largest_force_eV_per_angstrom": 0.162, "relaxation_settled": true, "thickest_mixed_layer_angstrom": 0.0, "contact_atoms": 47, "contact_atoms_over_3.6_angstrom_from_the_semiconductors": 33, "structure_from_the_learned_potential": {"lattice_angstrom": [[0.0, 5.808, 0.0], [-9.115, 0.0, 0.0], [1.956, -1.336, 42.726]], "species": ["W", "W", "W", "W", "Ir", "Ir", "Ir", "Ir", "Ir", "Ir", "Ir", "Ir", "W", "W", "W", "Ga", "O", "Ga", "O", "O", "Ga", "O", "Ga", "O", "O", "O", "O", "O", "Ga", "O", "O", "O", "Ga", "Ga", "Ga", "Ga", "Ga", "O", "O", "O", "O", "O", "O", "Ga", "Ga", "Ga", "Ga", "Ga", "Ga", "O", "O", "O", "O", "O", "O", "O", "O", "O", "O", "O", "O", "Ga", "Ga", "Ga", "Ga", "Ga", "Ga", "O", "O", "O", "O", "O", "O", "Ga", "Ga", "Ga", "Ga", "Ga", "Ga", "O", "O", "O", "O", "O", "O", "O", "O", "O", "O", "O", "O", "Ga", "Ga", "Ga", "Ga", "Ga", "Ga", "O", "O", "O", "O", "O", "O", "Ga", "Ga", "Ga", "Ga", "Ga", "Ga", "O", "O", "O", "O", "O", "O", "O", "O", "O", "O", "O", "O", "Ga", "Ga", "Ga", "Ga", "Ga", "Ga", "O", "O", "O", "O", "O", "O", "Ga", "Ga", "Ga", "Ga", "O", "O", "O", "Ga", "Ga", "O", "O", "O", "O", "O", "O", "O", "Ga", "Ga", "W", "W", "W", "W", "Ir", "Ir", "Ir", "Ir", "Ir", "Ir", "Ir", "Ir", "W", "W", "W", "W", "W", "W", "W", "W", "Ir", "Ir", "Ir", "Ir", "Ir", "Ir", "Ir", "Ir", "W", "W", "W", "W"], "cartesian_positions_angstrom": [[-7.472, 5.765, -18.653], [-7.438, 2.88, -18.621], [-2.897, -0.028, -18.598], [-2.937, 2.879, -18.587], [-0.634, 4.32, -18.024], [-0.625, 1.432, -18.025], [-5.188, 4.298, -17.95], [-5.18, 1.463, -17.935], [-7.511, 1.401, -16.345], [-7.54, 4.35, -16.324], [-2.858, 1.39, -16.319], [-2.845, 4.336, -16.266], [-5.195, -0.005, -15.77], [-0.588, 0.008, -15.616], [-0.637, 2.815, -15.592], [-6.632, 2.928, -14.582], [-5.356, 0.114, -13.958], [-3.092, 4.393, -13.863], [-0.554, 0.033, -13.819], [-0.572, 2.753, -13.776], [-1.612, 1.373, -12.934], [-5.848, 2.728, -12.984], [-4.514, 1.396, -12.848], [-3.074, 2.786, -12.796], [-3.034, 0.138, -12.806], [-1.34, 1.573, -11.088], [-7.632, 4.305, -11.005], [-7.634, 1.729, -11.004], [-6.158, 3.03, -10.931], [-4.613, 1.571, -10.972], [-1.461, 4.182, -10.933], [-4.603, 4.231, -10.916], [-3.064, 3.106, -10.812], [-9.042, 3.017, -10.682], [-7.598, 0.119, -10.081], [-1.478, -0.003, -10.024], [-4.574, -0.004, -9.952], [-3.004, 0.062, -9.026], [-9.092, 0.07, -8.996], [-6.114, 0.085, -8.992], [-6.096, 2.916, -8.94], [-3.025, 2.862, -8.93], [-0.004, 2.898, -8.819], [-4.577, 2.924, -7.898], [-7.564, 2.934, -7.824], [-1.54, 2.93, -7.811], [-3.039, 5.76, -7.04], [-9.106, 5.746, -7.04], [-6.082, 5.751, -7.041], [-4.55, 4.548, -7.052], [-1.528, 4.554, -6.991], [-7.59, 4.54, -6.958], [-4.553, 1.35, -6.908], [-1.529, 1.338, -6.878], [-7.59, 1.342, -6.873], [-3.049, 0.152, -5.06], [-0.003, 0.154, -5.058], [-6.062, 0.152, -5.061], [-3.038, 2.77, -4.931], [0.0, 2.77, -4.931], [-6.076, 2.77, -4.931], [-1.519, 1.561, -4.864], [-7.596, 1.561, -4.864], [-4.557, 1.561, -4.864], [-3.038, 4.38, -4.054], [0.0, 4.38, -4.054], [-6.076, 4.38, -4.054], [-1.519, 4.423, -3.02], [-7.596, 4.423, -3.02], [-4.557, 4.423, -3.02], [-1.519, 1.426, -2.931], [-7.596, 1.426, -2.931], [-4.557, 1.426, -2.931], [0.0, 1.469, -1.897], [-6.076, 1.469, -1.897], [-3.038, 1.469, -1.897], [-1.519, 4.288, -1.087], [-7.596, 4.288, -1.087], [-4.557, 4.288, -1.087], [0.0, 3.079, -1.02], [-6.076, 3.079, -1.02], [-3.038, 3.079, -1.02], [0.0, 5.69, -0.913], [-6.076, 5.69, -0.913], [-3.038, 5.69, -0.913], [-1.519, 4.504, 0.913], [-7.596, 4.504, 0.913], [-4.557, 4.504, 0.913], [-1.519, 1.308, 1.02], [-7.596, 1.308, 1.02], [-4.557, 1.308, 1.02], [0.0, 0.099, 1.087], [-6.076, 0.099, 1.087], [-3.038, 0.099, 1.087], [-1.519, 2.918, 1.897], [-7.596, 2.918, 1.897], [-4.557, 2.918, 1.897], [0.0, 2.961, 2.931], [-6.076, 2.961, 2.931], [-3.038, 2.961, 2.931], [0.0, 5.772, 3.02], [-6.076, 5.772, 3.02], [-3.038, 5.772, 3.02], [-7.596, 0.006, 4.054], [-4.557, 0.006, 4.054], [-1.519, 0.006, 4.054], [0.0, 2.826, 4.864], [-6.076, 2.826, 4.864], [-3.038, 2.826, 4.864], [-7.596, 1.616, 4.931], [-4.557, 1.616, 4.931], [-1.519, 1.616, 4.931], [-7.604, 4.237, 5.071], [-4.536, 4.236, 5.069], [-1.532, 4.235, 5.065], [-6.051, 3.051, 6.874], [-0.04, 3.048, 6.884], [-3.026, 3.028, 6.918], [-6.053, 5.629, 6.982], [-0.042, 5.634, 7.029], [-3.023, 5.651, 7.063], [-7.599, 4.455, 7.032], [-4.538, 4.432, 7.057], [-1.537, 4.422, 7.055], [-6.03, 1.45, 7.789], [-0.069, 1.462, 7.822], [-3.031, 1.461, 7.922], [-7.604, 1.491, 8.739], [-4.564, 1.468, 8.932], [-7.594, 4.292, 8.958], [-1.519, 1.545, 9.012], [-4.526, 4.285, 9.037], [-1.531, 4.305, 9.087], [-9.08, 4.408, 10.002], [-6.081, 4.236, 10.01], [-3.048, 4.375, 10.105], [-7.537, 1.364, 10.576], [-9.045, 0.231, 10.877], [-6.169, 0.059, 10.872], [-6.13, 2.626, 10.902], [-4.696, 1.281, 10.863], [-1.529, 1.314, 10.942], [-3.085, 0.195, 11.014], [-8.87, 2.845, 11.084], [-3.076, 2.838, 11.242], [-1.183, 1.544, 12.882], [-4.922, 1.524, 12.915], [-1.009, 4.43, 12.927], [-5.06, 4.377, 12.937], [-8.638, 3.098, 12.925], [-3.591, 3.083, 13.04], [-5.524, 1.421, 14.649], [-5.565, 4.537, 14.658], [-1.073, 1.424, 14.704], [-1.079, 4.571, 14.727], [-7.768, 2.973, 15.209], [-7.804, 0.096, 15.341], [-3.226, 3.002, 15.413], [-3.254, 0.095, 15.456], [-5.527, 2.986, 16.995], [-0.922, 2.988, 17.023], [-5.504, 0.094, 17.081], [-0.936, 0.098, 17.122], [-7.776, 4.422, 17.653], [-7.774, 1.56, 17.66], [-3.228, 1.552, 17.744], [-3.23, 4.446, 17.74], [-5.515, 4.433, 19.369], [-0.952, 4.436, 19.39], [-5.516, 1.548, 19.371], [-0.952, 1.552, 19.392], [-3.228, 0.085, 20.082], [-7.788, 0.088, 20.036], [-3.227, 2.999, 20.081], [-7.789, 2.992, 20.04], [-5.51, 0.087, 21.731], [-0.948, 0.088, 21.749], [-5.51, 2.991, 21.732], [-0.95, 2.993, 21.756], [-3.225, 4.451, 22.49], [-7.794, 4.446, 22.4], [-3.236, 1.541, 22.426], [-7.786, 1.54, 22.404]]}, "structure_relaxed_in_r2scan": {"lattice_angstrom": [[0.0, 5.808, 0.0], [-9.115, 0.0, 0.0], [1.828, -1.34, 42.659]], "species": ["W", "W", "W", "W", "Ir", "Ir", "Ir", "Ir", "Ir", "Ir", "Ir", "Ir", "W", "W", "W", "Ga", "O", "Ga", "O", "O", "Ga", "O", "Ga", "O", "O", "O", "O", "O", "Ga", "O", "O", "O", "Ga", "Ga", "Ga", "Ga", "Ga", "O", "O", "O", "O", "O", "O", "Ga", "Ga", "Ga", "Ga", "Ga", "Ga", "O", "O", "O", "O", "O", "O", "O", "O", "O", "O", "O", "O", "Ga", "Ga", "Ga", "Ga", "Ga", "Ga", "O", "O", "O", "O", "O", "O", "Ga", "Ga", "Ga", "Ga", "Ga", "Ga", "O", "O", "O", "O", "O", "O", "O", "O", "O", "O", "O", "O", "Ga", "Ga", "Ga", "Ga", "Ga", "Ga", "O", "O", "O", "O", "O", "O", "Ga", "Ga", "Ga", "Ga", "Ga", "Ga", "O", "O", "O", "O", "O", "O", "O", "O", "O", "O", "O", "O", "Ga", "Ga", "Ga", "Ga", "Ga", "Ga", "O", "O", "O", "O", "O", "O", "Ga", "Ga", "Ga", "Ga", "O", "O", "O", "Ga", "Ga", "O", "O", "O", "O", "O", "O", "O", "Ga", "Ga", "W", "W", "W", "W", "Ir", "Ir", "Ir", "Ir", "Ir", "Ir", "Ir", "Ir", "W", "W", "W", "W", "W", "W", "W", "W", "Ir", "Ir", "Ir", "Ir", "Ir", "Ir", "Ir", "Ir", "W", "W", "W", "W"], "cartesian_positions_angstrom": [[-7.371, 5.814, -18.63], [-7.408, 2.916, -18.63], [-2.832, 0.001, -18.581], [-2.786, 2.92, -18.577], [-0.53, 4.364, -18.015], [-0.536, 1.452, -17.996], [-5.066, 4.284, -17.963], [-5.072, 1.534, -17.919], [-7.456, 1.508, -16.338], [-7.448, 4.351, -16.32], [-2.697, 1.473, -16.326], [-2.703, 4.372, -16.271], [-5.346, 0.01, -15.9], [-0.484, 0.012, -15.593], [-0.572, 2.899, -15.499], [-6.759, 2.957, -14.464], [-5.19, 0.229, -14.083], [-3.072, 4.431, -13.901], [-0.497, 0.076, -13.782], [-0.548, 2.788, -13.684], [-1.589, 1.367, -12.938], [-5.883, 2.716, -12.896], [-4.482, 1.416, -12.848], [-3.077, 2.793, -12.773], [-3.004, 0.13, -12.75], [-1.345, 1.592, -11.057], [-7.634, 4.29, -10.958], [-7.644, 1.72, -10.944], [-6.153, 3.012, -10.953], [-4.606, 1.568, -10.946], [-1.458, 4.187, -10.879], [-4.602, 4.223, -10.861], [-3.056, 3.108, -10.83], [-9.052, 3.008, -10.676], [-7.602, 0.104, -10.058], [-1.487, 0.016, -10.025], [-4.571, 0.001, -9.95], [-3.004, 0.065, -8.995], [-9.104, 0.07, -8.968], [-6.11, 0.078, -8.965], [-6.096, 2.91, -8.921], [-3.022, 2.866, -8.919], [-0.002, 2.904, -8.798], [-4.574, 2.925, -7.909], [-7.562, 2.932, -7.824], [-1.543, 2.934, -7.813], [-3.04, 5.758, -7.04], [-9.108, 5.742, -7.038], [-6.081, 5.745, -7.039], [-4.55, 4.539, -7.019], [-1.53, 4.547, -6.955], [-7.592, 4.535, -6.932], [-4.553, 1.35, -6.887], [-1.531, 1.34, -6.858], [-7.59, 1.338, -6.852], [-3.049, 0.16, -5.038], [-0.004, 0.161, -5.036], [-6.062, 0.16, -5.038], [-3.038, 2.77, -4.931], [0.0, 2.77, -4.931], [-6.076, 2.77, -4.931], [-1.519, 1.561, -4.864], [-7.596, 1.561, -4.864], [-4.557, 1.561, -4.864], [-3.038, 4.38, -4.054], [0.0, 4.38, -4.054], [-6.076, 4.38, -4.054], [-1.519, 4.423, -3.02], [-7.596, 4.423, -3.02], [-4.557, 4.423, -3.02], [-1.519, 1.426, -2.931], [-7.596, 1.426, -2.931], [-4.557, 1.426, -2.931], [0.0, 1.469, -1.897], [-6.076, 1.469, -1.897], [-3.038, 1.469, -1.897], [-1.519, 4.288, -1.087], [-7.596, 4.288, -1.087], [-4.557, 4.288, -1.087], [0.0, 3.079, -1.02], [-6.076, 3.079, -1.02], [-3.038, 3.079, -1.02], [0.0, 5.69, -0.913], [-6.076, 5.69, -0.913], [-3.038, 5.69, -0.913], [-1.519, 4.504, 0.913], [-7.596, 4.504, 0.913], [-4.557, 4.504, 0.913], [-1.519, 1.308, 1.02], [-7.596, 1.308, 1.02], [-4.557, 1.308, 1.02], [0.0, 0.099, 1.087], [-6.076, 0.099, 1.087], [-3.038, 0.099, 1.087], [-1.519, 2.918, 1.897], [-7.596, 2.918, 1.897], [-4.557, 2.918, 1.897], [0.0, 2.961, 2.931], [-6.076, 2.961, 2.931], [-3.038, 2.961, 2.931], [0.0, 5.772, 3.02], [-6.076, 5.772, 3.02], [-3.038, 5.772, 3.02], [-7.596, 0.006, 4.054], [-4.557, 0.006, 4.054], [-1.519, 0.006, 4.054], [0.0, 2.826, 4.864], [-6.076, 2.826, 4.864], [-3.038, 2.826, 4.864], [-7.596, 1.616, 4.931], [-4.557, 1.616, 4.931], [-1.519, 1.616, 4.931], [-7.604, 4.229, 5.044], [-4.536, 4.228, 5.04], [-1.533, 4.227, 5.035], [-6.048, 3.051, 6.847], [-0.042, 3.048, 6.854], [-3.026, 3.026, 6.89], [-6.05, 5.641, 6.932], [-0.043, 5.645, 6.968], [-3.019, 5.659, 7.012], [-7.596, 4.465, 7.022], [-4.537, 4.438, 7.052], [-1.534, 4.424, 7.054], [-6.027, 1.449, 7.789], [-0.079, 1.458, 7.814], [-3.032, 1.454, 7.922], [-7.61, 1.49, 8.7], [-4.562, 1.456, 8.91], [-7.594, 4.305, 8.915], [-1.522, 1.55, 8.99], [-4.522, 4.288, 8.998], [-1.524, 4.308, 9.045], [-9.074, 4.408, 9.99], [-6.079, 4.248, 9.99], [-3.042, 4.359, 10.084], [-7.547, 1.389, 10.551], [-9.048, 0.249, 10.801], [-6.187, 0.077, 10.8], [-6.121, 2.625, 10.809], [-4.702, 1.276, 10.89], [-1.538, 1.304, 10.964], [-3.084, 0.186, 10.957], [-8.834, 2.864, 11.047], [-3.078, 2.834, 11.204], [-1.15, 1.587, 12.827], [-4.931, 1.542, 12.84], [-0.992, 4.454, 12.856], [-5.107, 4.387, 12.847], [-8.639, 3.11, 12.914], [-3.622, 3.105, 13.019], [-5.53, 1.454, 14.61], [-5.56, 4.551, 14.591], [-1.069, 1.461, 14.672], [-1.081, 4.589, 14.659], [-7.788, 3.007, 15.196], [-7.817, 0.128, 15.296], [-3.228, 3.029, 15.372], [-3.274, 0.123, 15.396], [-5.543, 3.015, 16.945], [-0.945, 3.015, 16.978], [-5.526, 0.122, 17.014], [-0.958, 0.124, 17.046], [-7.812, 4.456, 17.588], [-7.81, 1.582, 17.609], [-3.258, 1.59, 17.667], [-3.264, 4.46, 17.657], [-5.53, 4.464, 19.337], [-0.974, 4.464, 19.357], [-5.536, 1.58, 19.318], [-0.973, 1.586, 19.345], [-3.252, 0.12, 20.027], [-7.807, 0.116, 19.979], [-3.251, 3.021, 20.025], [-7.809, 3.024, 19.985], [-5.532, 0.113, 21.679], [-0.975, 0.121, 21.691], [-5.532, 3.026, 21.676], [-0.976, 3.024, 21.696], [-3.251, 4.479, 22.423], [-7.816, 4.48, 22.337], [-3.257, 1.557, 22.31], [-7.804, 1.561, 22.323]]}}], "notes_on_the_results": {"notes": ["the search could add or remove atoms at the chemical potentials given, as if from a reservoir, and the interface energy includes what that gained; had the two crystals been their only source, with pure elements left over, the same cells would give 2.39 J/m², or less if those elements reacted in turn", "the valence edge is the highest level on the k-mesh, without spin–orbit coupling, so the gap and the hole barrier may be a little over this method's converged values"]}, "run_times": ["structure search with the learned potential PET-MAD, 8 runs (168 to 249 atoms): 637 to 1,604 s each on 16 vCPUs (AMD EPYC, Intel Xeon).", "r²SCAN relaxation (183 atoms): 464 s on 16 vCPUs (Intel Xeon).", "r²SCAN single point (183 atoms): 2,281 s on 16 vCPUs (AMD EPYC)."]}